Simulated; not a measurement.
{"what": "The passage of one Ni atom through monolayer 1H-MoS₂ with three empty S columns about one ring.", "series": ["Metals through monolayer 1H-MoS₂ with three empty S columns about one ring (the metal changes)", "Ni through openings in monolayer 1H-MoS₂ (the opening changes)"], "method": "Plane-wave PAW DFT in our DFT code, with a smooth cutoff about 480 eV, Gaussian smearing of 0.01 eV, a dipole correction and a search for lower electronic states at each minimum and top. Structures, and every value that names no other method, are from r²SCAN+rVV10 on Γ alone, at its own lattice constant. The values of HSE06+rVV10, rev-vdW-DF2, RPBE are single points at those structures, and not their own minima or saddles. HSE06's rVV10 has our DFT code's own fitted damping. RPBE has no dispersion. Each value under energies includes the change that r²SCAN+rVV10 gave on a Γ-centred 3×3 k-mesh. The periodic cell is neutral, with one guest, and the sheet free-standing, with no substrate, metal film or field. Energies are static, with no zero-point or thermal terms, and with collinear spin and no spin–orbit coupling.", "search": "The learned potential PET-MAD-S 1.6 proposed the structures: it dropped the atom on up to ten spots of each face (or of one, where they're alike) and put it at 16 random places in the sheet, all within 2.4 Å of the defect's middle, and relaxed 7 ways through, of which 1 had its minima relaxed in DFT. The minima and tops given here were then relaxed in r²SCAN+rVV10, with every atom free and the cell fixed, the tops by a climbing elastic band. The atom was also dropped into the widest channel in r²SCAN+rVV10 itself. The path is the lowest over all those hops, which may be joined through copies by symmetry. Hops that looked far lower than the highest weren't climbed. No path was tried on which the atom stays behind in place of one of the sheet's, so a lower route may exist.", "lab_check": "The barriers are unchecked, as we found no measured one for a metal's passage through a known opening. Against related measurements, mostly on supported sheets or bulk crystals, r²SCAN+rVV10 missed two of our marks. Taking a top under the free atom's energy plus 0.3 eV as passable, it gave 4 of 5 reported outcomes (3 of them inferred with DFT's help), but not the only one that was blocked, Au at bilayer silica. For K on graphene it gave a binding 46% (0.46 eV) stronger, and a height just over 7% lower, than those on graphite, against marks of 25% and 7%. It met our marks on 6 bond lengths in graphene's holes (1.2% off on average; 4 are EXAFS fits of N-doped carbon powders) and on adatoms' sites and magnetism (5 of 6 right, but not Co's site).", "known_errors": "The search can miss a lower path or minimum. A second one, with other random starts and twice the effort, moved 5 of 58 random cases' barriers by over 0.1 eV: one down by 0.4 eV (53%), and four up by 8 to 14%. Another learned potential led DFT to a barrier over 0.1 eV lower in 2 of 27 (by 4 to 5%), and to such a deeper minimum in 1 of 28 (by 7% of its binding). Cells about twice as large moved 10 barriers by 0.05 eV on average (1.5% of their mean, but 45% of the smallest), and their binding energies by up to 7%, though the cases that depend most on the k-mesh weren't among them. In 4 cases VASP, on the same structures, differed by up to 0.02 eV in the barrier (at most 8%) and up to 0.13 eV in the binding energy (29% of that one).", "definitions": "A minimum counts if the guest has pulled none of the sheet's atoms from its place and lies within 3.2 Å of the defect's axis, or else only where no other was found. A landing is the lowest such one that an atom dropped from that side relaxed into, which can lie within the sheet, or at which the proposed paths stopped at over 2.1 Å from the middle on that side, if the way from there has the same top. A barrier is the path's top over that landing, so it leaves out the energy to get away again afterwards. The binding energy is the free atom's and the empty sheet's, less that of the deepest minimum that counts, which needn't lie on the path. A height is over the sheet's middle plane, as that lies about the atom. The solid metal is fcc Ni.", "empty_sheet": {"cell": "Mo27S48", "unstrained_lattice_constant_A": 3.172, "faces_are_alike": true, "widest_straight_channel_radius_to_the_nuclei_A": 1.84, "cell_moment_muB": {"r²SCAN+rVV10": 2.0, "HSE06+rVV10": 2.0, "rev-vdW-DF2": 0.0, "RPBE": 2.0}, "highest_filled_and_lowest_empty_level_from_the_upper_vacuum_eV": {"r²SCAN+rVV10": [-5.76, -5.4], "HSE06+rVV10": [-6.04, -5.14]}, "about": "This is the lowest form that was found from starts near the plain cut. One whose atoms have hopped to other sites could be lower.", "largest_move_as_the_opening_relaxed_A": 0.34}, "free_atom_moment_muB": {"r²SCAN+rVV10": 2.0, "HSE06+rVV10": 2.0, "rev-vdW-DF2": 2.0, "RPBE": 2.0}, "outcome": "In r²SCAN+rVV10 the cell's moment is 2 μB at the upper landing and 0 at the top, so the barrier assumes that the spin changes freely on the way. In r²SCAN+rVV10 the opening holds the atom 1.3 eV more tightly than the perfect sheet does, so getting away costs more than passing.", "energies": {"barrier_from_above_eV": {"r²SCAN+rVV10": 0.7, "HSE06+rVV10": 1.04, "rev-vdW-DF2": 0.59, "RPBE": 0.96}, "binding_energy_eV": {"r²SCAN+rVV10": 4.58, "HSE06+rVV10": 3.7, "rev-vdW-DF2": 4.91, "RPBE": 4.09}, "top_over_the_free_atom_eV": {"r²SCAN+rVV10": -3.88, "HSE06+rVV10": -2.67, "rev-vdW-DF2": -4.32, "RPBE": -3.12}, "deepest_minimum_over_the_solid_metal_eV": {"r²SCAN+rVV10": 0.27}, "top_over_the_solid_metal_eV": {"r²SCAN+rVV10": 0.97}, "deepest_minimum_over_an_adatom_on_the_perfect_sheet_eV": {"r²SCAN+rVV10": -1.31, "HSE06+rVV10": -1.4, "rev-vdW-DF2": -1.49, "RPBE": -1.44}, "top_over_an_adatom_on_the_perfect_sheet_eV": {"r²SCAN+rVV10": -0.61, "HSE06+rVV10": -0.36, "rev-vdW-DF2": -0.9, "RPBE": -0.47}}, "agreement": {"barrier_from_above": "The 4 functionals span 0.45 eV (64% of r²SCAN+rVV10's value), and agree on the sign.", "binding_energy": "The 4 functionals span 1.21 eV (26% of r²SCAN+rVV10's value), and agree on the sign.", "top_over_the_free_atom": "The 4 functionals span 1.65 eV (43% of r²SCAN+rVV10's value), and agree on the sign."}, "rates": {"about": "log₁₀ of the passages a second of an atom at the upper landing, by Arrhenius's law with an assumed, and not calculated, attempt frequency of 10¹³ per second. It leaves out getting away on the far side, and the atom's leaving by easier ways.", "at_100_C": {"r²SCAN+rVV10": 3.5, "HSE06+rVV10": -1.0, "rev-vdW-DF2": 5.0, "RPBE": 0.0, "spread_in_decades": 6.1}, "at_400_C": {"r²SCAN+rVV10": 7.8, "HSE06+rVV10": 5.2, "rev-vdW-DF2": 8.6, "RPBE": 5.8, "spread_in_decades": 3.4}}, "landing_from_above": {"height_A": 1.52, "nearest_neighbours_A": {"Mo": [2.41, 2.41, 2.55]}, "guest_hirshfeld_moment_muB": 0.57, "guest_bader_charge_e": -0.16, "sheet_bonds_opened": ["Mo–Mo from 2.84 to 3.38 Å"], "largest_move_of_a_sheet_atom_A": 0.47, "cell_moment_muB": {"r²SCAN+rVV10": 2.0, "HSE06+rVV10": 2.0, "rev-vdW-DF2": 2.0, "RPBE": 2.0}, "highest_filled_and_lowest_empty_level_from_the_upper_vacuum_eV": {"r²SCAN+rVV10": [-5.74, -5.23], "HSE06+rVV10": [-5.97, -5.1]}}, "top_of_the_path": {"height_A": -0.11, "nearest_neighbours_A": {"Mo": [2.2, 2.23, 2.26]}, "guest_hirshfeld_moment_muB": 0.14, "guest_bader_charge_e": -0.49, "sheet_bonds_opened": ["Mo–Mo from 2.81 to 3.84 Å", "Mo–Mo from 2.84 to 4.05 Å"], "largest_move_of_a_sheet_atom_A": 0.96, "cell_moment_muB": {"r²SCAN+rVV10": 0.0, "HSE06+rVV10": 0.0, "rev-vdW-DF2": 0.0, "RPBE": 0.0}, "highest_filled_and_lowest_empty_level_from_the_upper_vacuum_eV": {"r²SCAN+rVV10": [-5.82, -5.59], "HSE06+rVV10": [-6.06, -5.53]}, "energy_of_bending_the_sheet_alone_eV": 0.99}, "path": {"about": "From above to below, in r²SCAN+rVV10, without the finer mesh. Energies count from the landing from above, and the images' include the smearing's entropy.", "steps": [{"minimum_eV": 0.0, "height_A": 1.52, "nearest_neighbours_A": {"Mo": [2.41, 2.41, 2.55]}}, {"hop": "climbed", "top_eV": 0.66, "images_height_A": [1.52, 0.83, -0.11, -0.7, -1.26, -1.52], "images_eV": [0.0, 0.42, 0.66, 0.46, 0.23, 0.0], "images_cell_moment_muB": [2.0, 0.0, 0.0, 0.0, 0.0, 2.0]}, {"minimum_eV": 0.0, "height_A": -1.52, "nearest_neighbours_A": {"Mo": [2.41, 2.41, 2.55]}}], "crosses_this_far_from_the_axis_A": 1.5}, "structures": {"about": "Cartesian positions in Å, from r²SCAN+rVV10, of the guest and of 24 of the sheet's atoms about its way.", "cell": [[14.276, 8.242, 0.0], [-14.276, 8.242, 0.0], [0.0, 0.0, 17.0]], "empty": ["Mo 3.05 1.74 0.00", "S -3.13 3.54 1.55", "S -3.13 3.54 -1.55", "Mo 0.00 1.65 0.00", "Mo -1.56 4.42 0.00", "S 0.00 3.32 1.59", "S 0.00 3.32 -1.59", "Mo 1.56 4.42 0.00", "S 3.13 3.54 1.55", "S 3.13 3.54 -1.55", "Mo -3.07 -3.56 0.00", "S -1.51 -4.49 1.54", "S -1.51 -4.49 -1.54", "Mo 0.00 -3.51 0.00", "Mo -1.57 -0.68 0.00", "Mo 1.57 -0.68 0.00", "S 2.95 -1.66 1.58", "S 2.95 -1.66 -1.58", "Mo -4.66 -0.88 0.00", "S -2.95 -1.66 1.58", "S -2.95 -1.66 -1.58", "S -4.67 0.93 1.55", "S -4.67 0.93 -1.55", "Mo -3.05 1.74 0.00"], "landing_from_above": ["Ni -1.32 0.76 1.51", "Mo 3.03 1.77 0.00", "S -3.13 3.57 1.55", "S -3.14 3.58 -1.56", "Mo 0.28 1.69 -0.05", "Mo -1.55 4.44 0.00", "S 0.05 3.37 1.56", "S 0.04 3.41 -1.60", "Mo 1.58 4.49 -0.01", "S 3.14 3.58 1.55", "S 3.15 3.57 -1.55", "Mo -3.10 -3.61 -0.01", "S -1.53 -4.51 1.55", "S -1.52 -4.51 -1.55", "Mo -0.02 -3.51 0.00", "Mo -1.32 -1.08 -0.04", "Mo 1.43 -0.82 0.00", "S 2.89 -1.67 1.60", "S 2.89 -1.67 -1.58", "Mo -4.62 -0.88 0.00", "S -2.90 -1.73 1.56", "S -2.93 -1.74 -1.60", "S -4.66 0.92 1.55", "S -4.67 0.93 -1.56", "Mo -3.10 1.79 0.00"], "top_of_the_path": ["Ni -1.40 0.60 -0.10", "Mo 3.11 1.86 -0.01", "S -3.16 3.68 1.60", "S -3.15 3.67 -1.58", "Mo 0.43 1.86 0.03", "Mo -1.55 4.48 0.01", "S 0.10 3.50 1.62", "S 0.10 3.48 -1.58", "Mo 1.65 4.57 0.00", "S 3.21 3.65 1.56", "S 3.20 3.66 -1.57", "Mo -3.16 -3.77 0.00", "S -1.60 -4.68 1.59", "S -1.61 -4.67 -1.59", "Mo -0.13 -3.74 0.00", "Mo -1.25 -1.59 0.03", "Mo 1.47 -0.54 -0.02", "S 2.82 -1.60 1.55", "S 2.85 -1.61 -1.58", "Mo -4.57 -0.89 0.01", "S -2.94 -1.91 1.59", "S -2.92 -1.91 -1.56", "S -4.68 0.92 1.57", "S -4.66 0.92 -1.56", "Mo -3.21 1.95 0.01"]}, "run_times": ["relaxation with r²SCAN+rVV10 in our DFT code (3 atoms): 6 s on 8 vCPUs (AMD EPYC).", "starting structures, relaxed by the learned potential PET-MAD-S 1.6 (75 atoms): 55 s on 4 vCPUs (AMD EPYC).", "r²SCAN+rVV10 relaxations in our DFT code, with searches for lower electronic states, 23 runs (75 to 76 atoms): 356 to 1,198 s each on 16 vCPUs (AMD EPYC).", "a search for resting places and paths, by the learned potential PET-MAD-S 1.6 (76 atoms): 1,339 s on 8 vCPUs (AMD EPYC).", "r²SCAN+rVV10 climbing elastic band in our DFT code, with a search for lower electronic states at its top (76 atoms): 3,739 s on 16 vCPUs (AMD EPYC).", "single points in our DFT code, with searches for lower electronic states, by r²SCAN+rVV10, rev-vdW-DF2, RPBE, 4 runs (1 to 76 atoms): 107 to 1,496 s each on 16 vCPUs (AMD EPYC).", "HSE06+rVV10 single point in our DFT code, started from r²SCAN+rVV10's, with searches for lower electronic states, 4 runs (1 to 76 atoms): 30 to 95 s each on one H200.", "single points in our DFT code, with searches for lower electronic states, by r²SCAN+rVV10 (75 atoms): 478 s on 16 vCPUs (AMD EPYC).", "r²SCAN+rVV10 relaxation of the solid metal in our DFT code (1 atoms): 8 s on 8 vCPUs (AMD EPYC)."]}